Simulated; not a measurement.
{"formula": "Pu2P3N7", "space_group": "P2_12_12", "property": "magnetic ordering temperature, exchange couplings and magnons", "method": {"name": "r²SCAN linear response, with a classical Monte Carlo", "program": "The DFT code and UppASD 6.0.2", "known_error": "Our tests had too few crystals with such spins to give its error."}, "notes": ["These values belong to the calculated collinear order, which may well not be the real one, and another order would have others.", "The spins are turned slightly, with all the electrons free to relax, and the energy is mapped on E = −Σ J e·e over pairs of unit vectors, so a positive J favours parallel spins.", "The response is on a k-mesh of 128 points, with 252 empty bands and a smearing of 0.05 eV.", "The Curie–Weiss temperature is much rougher than an ordering temperature, and can have the wrong sign where couplings compete.", "With the same couplings, quantum spins S would have mean-field and Curie–Weiss temperatures (S + 1)/S times as large as these classical ones.", "The remaining notes are on the crystal's structure and ground state.", "A partly filled 5f shell has several states in r²SCAN, and a calculation can end in one that is up to 0.1 eV per atom above the lowest, with another gap and another ranking of the magnetic orders. An order of the 5f electrons can distort a crystal far more here than it really does: in our tests it strained a cubic one by 3.5%.", "r²SCAN puts the filled 5f levels of plutonium too high and the empty ones too low, so the real gap may be much wider than r²SCAN's.", "With spin–orbit coupling a gap in r²SCAN is usually too narrow, so it needn't be nearer the real one than the gap without.", "r²SCAN can choose the wrong magnetic order, or give one to a crystal that really has none."], "caution": "Some of these results are doubtful; see the notes after them.", "values": {"curie_temperature_K": null}, "structure": {"cell": {"a": 7.415, "b": 7.459, "c": 5.206}, "sites": [["Pu", "4c", 0.1765, 0.3504, 0.0066], ["P", "2a", 0, 0, 0.4943], ["P", "4c", 0.141, 0.6417, 0.5295], ["N", "2b", 0, 0.5, 0.6611], ["N", "4c", 0.0815, 0.8356, 0.6733], ["N", "4c", 0.1438, 0.6417, 0.2266], ["N", "4c", 0.166, 0.082, 0.3165]], "relaxed_in": "r²SCAN", "starting_structure": "a guess, made by putting other elements into another crystal's structure, and relaxing or resizing it with learned potentials"}, "ground_state": {"method": "r²SCAN", "program": "dft", "energy_above_hull_meV_per_atom": 0, "magnetic_order": "ferromagnetic", "kind_of_order_is_decided_in_this_method": false}, "notes_on_the_results": {"notes": ["Because of the f moments of Pu, none of the figures below is given as a value.", "In this calculation it is an insulator. Its spins are Pu 5.02 μB, with what they induce around them. Spin–orbit coupling is left out, and the functional describes the f moments of Pu badly, so what follows may be far from the truth.", "The chief couplings in meV, each with the first atom's number of such neighbours: Pu–Pu −5.52 (1 at 3.44 Å), +5.71 (2 at 3.89 Å), +3.38 (2 at 4.00 Å), +0.40 (2 at 6.24 Å), +0.16 (2 at 6.51 Å), +0.30 (2 at 6.62 Å).", "All of one atom's couplings add up to: Pu +15.4 meV. The model fades them out between 7 and 14 Å, and each sum is of the faded ones, though the chief couplings are given whole.", "In the model this order is stable against every small turn, so no spiral, canting or other order lies lower.", "In a classical Monte Carlo (UppASD) it orders at 27 K, against 59 K in mean field. The Curie–Weiss temperature is +59 K for these classical spins.", "Magnons, by UppASD's linear spin-wave theory without anisotropy: their band is 16 meV wide, and the stiffness D of ħω = Dq² is 6.0 meV Å², the geometric mean of three principal values that run from 2.1 to 12. That is an exchange stiffness A of 0.17 pJ/m.", "In our tests this response put near neighbours' couplings up to about 4 meV too far in favour of the order that it started from. With couplings as weak as these, that can decide whether the order is stable, and raise its temperature and its magnons' energies and speeds.", "The remaining notes are on the crystal's structure and ground state.", "The crystal's relaxation began in space group P-42_1m with 24 atoms in the primitive cell, and didn't keep that symmetry.", "The ground state's moments on plutonium are the spins alone, without the orbital moments that spin–orbit coupling brings. The real moments on plutonium, and their order, may be quite different, or they may vanish.", "The magnetic order is undecided, since an order that lay near or below parallel spins in rougher runs has no final run on this structure."]}, "run_times": {"this_property": ["r²SCAN single point (24 atoms, 54 k-points, spin-polarised, light settings): 3.0 min on 4 vCPUs (Intel Xeon).", "r²SCAN single point with exchange couplings (24 atoms, 128 k-points, spin-polarised): 24 min on 16 vCPUs (Intel Xeon).", "UppASD, classical Heisenberg Monte Carlo temperature scan with the model's ground state and spin waves (4 spins and 314 couplings per cell, supercells of some thousands of spins): 19 s on 16 vCPUs (Intel Xeon).", "Together these used 6.6 vCPU-hours."]}}